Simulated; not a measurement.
{"formula": "Mg2Pt9Au", "space_group": "P4/mmm", "property": "Mössbauer parameters", "of": {"nucleus": "197Au"}, "method": {"name": "r²SCAN", "program": "dft", "known_error": "Those of linear gold(I) were 11 to 38% too small, and those of square-planar gold(III) up to 1.9 mm/s off, most of all where the measured one is near zero."}, "notes": ["Spin–orbit coupling is left out, which can move the gradients at and beside Pt and Au. In our tests it moved some heavy elements' by next to nothing, and Bi's in Bi₂Se₃ by over half."], "caution": "Some of these results are doubtful; see the notes after them.", "values": {"sites": {"Au": {"isomer_shift_mm_per_s": null, "quadrupole_splitting_mm_per_s": 0.15}}}, "structure": {"cell": {"a": 3.934, "c": 11.92}, "sites": [["Mg", "2g", 0, 0, 0.3348], ["Pt", "1c", 0.5, 0.5, 0], ["Pt", "2e", 0, 0.5, 0.5], ["Pt", "2h", 0.5, 0.5, 0.3366], ["Pt", "4i", 0, 0.5, 0.1721], ["Au", "1a", 0, 0, 0]], "relaxed_in": "r²SCAN", "starting_structure": "a calculated one from the Alexandria database"}, "ground_state": {"method": "r²SCAN", "program": "dft", "energy_above_hull_meV_per_atom": 25, "magnetic_order": "none"}, "notes_on_the_results": {"notes": ["The parameters are for atoms at rest. Velocities are for the γ ray of 77.3 keV. The splitting has the sign of eQVzz, for the ground level's tabulated quadrupole moment Q of +547 mb (Stone, IAEA, INDC(NDS)-0833, 2021).", "At Au the isomer shift comes out as −0.20 mm/s.", "At Au, a coarser mesh of k-points changes the quadrupole splitting by 0.05 mm/s.", "So its gradient, in 10²¹ V/m², isn't given as a value: Vzz = +1.38 along c and η = 0.", "By Löwdin's projections in the DFT code, Au's d orbitals hold 9.66 electrons, and dxy + dx²−y² − (dxz + dyz)/2 − dz² is −0.02, with z along the axis of Vzz. These counts move charge from anions to cations, so they compare only between sites with like neighbours, and to about 0.03 electron. A positive imbalance makes Vzz more positive, but uneven p orbitals, which aren't counted, often outweigh it.", "The isomer shift is against a source in Pt, from the density at the nucleus by a straight line that is fitted to the measured shifts of 12 sites. It misses those by nearly a fifth of their range, so the shift isn't given as a value."]}, "run_times": {"this_property": ["r²SCAN single point with electric field gradients (12 atoms, 1,014 k-points): 73 s on 4 vCPUs (Intel Xeon).", "r²SCAN single point with electric field gradients on a coarser k-mesh as a check (12 atoms, 486 k-points): 49 s on 4 vCPUs (Intel Xeon).", "r²SCAN single point (12 atoms, 486 k-points): 85 s on 4 vCPUs (Intel Xeon).", "Together these used 14 vCPU-minutes."]}}